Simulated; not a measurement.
{"material": "amorphous SiO₂/largely crystalline HfO₂ with an oxide layer of 75% Dy and 25% Sc", "family": "dipole layers between amorphous silica and largely crystalline hafnia", "design": {"dopant": "Sc", "codopant": "Dy", "share": 75}, "added_cations_1e14_per_cm2": {"Dy": 5.44, "Sc": 1.81}, "method": "Learned potentials made this structure. NEP89 quenched the two films, and PET-MAD relaxed them, and then, with every mass set to 25 u, melted the middle of the stack at 5000 K, held it at 3200 K for 4.5 ps, cooled it to 1400 K in 9 ps and then to 100 K, and relaxed it. r²SCAN in our DFT code at 500 eV (PAW, Γ point, dipole correction) then relaxed it for up to 12 steps, towards 0.12 eV/Å. Atoms tagged 0 stayed where the potentials put them, and those tagged 2 moved as one body. The undoped stacks' and crystalline oxides' values were calculated beforehand in our DFT code, with the same PAW files. A threshold shift is the vacuum step of a blank, which is the same stack with a layer of HfO₂, less this stack's. The learned potential is poor for open 4f shells, so it melted Y in place of Dy, and only the DFT relaxation tells the two apart. There Dy is trivalent, with its 4f electrons held in the core, so their levels are left out of the gap.", "check_against_measurements": "This method missed its check: for six elements, differences between mean shifts were 0.32 V off, where 0.25 was allowed and predicting no change gives 0.44. That supports a large change's direction, and not its size. The other quantities are unchecked. Measured with Dy alone, in other stacks: about −0.25 V from a 1 nm cap, of which an unknown share reached the interface (Van Elshocht et al., Journal of Vacuum Science and Technology B 27, 209, 2009). Measured with Sc alone, in other stacks: −0.05 V for a whole film of its oxide, with fixed charge taken out (Adachi et al., ECS Transactions 11(4), 157, 2007).", "limits": "There is no silicon channel, gate metal or fixed charge, and the layer was put at the interface by hand. The potentials have no explicit long-range electrostatics. PET-MAD's energies favour large dipoles more than r²SCAN's do, so it probably exaggerates differences between layers. The slab's free faces can set its gap. The melt's height is fixed by an assumed volume for each oxide, which the added thickness mostly repeats.", "note": "This is one small glass. Its step scatters from glass to glass by 0.6 to 1.2 V, depending on the layer, so only the mean of many is a prediction. A state's shares are as our DFT code divides it among the atoms, and another division would give other shares.", "caution": "Some of these results are doubtful; see the notes after them.", "zero_of_the_shifts": "The blank only adds HfO₂ to HfO₂, which should shift nothing, yet its vacuum step lies 0.26 ± 0.05 V from that of the stack with no layer, for an unknown cause. So the zero of these shifts is unsure by about that much, and those from the blank were mostly more negative than the measured ones.", "threshold_shift_of_all_cells_V": {"mean": -0.432, "standard_error": 0.078, "cells": 127, "mean_from_the_stack_with_no_layer": -0.169}, "r2SCAN": {"vacuum_step_hafnia_less_silica_eV": -0.931, "slab_gap_eV": 3.821, "highest_filled_state_shares": {"O": 0.92, "Si": 0.01, "Hf": 0.0, "Dy": 0.06, "Sc": 0.01}, "lowest_empty_state_shares": {"O": 0.41, "Si": 0.0, "Hf": 0.57, "Dy": 0.01, "Sc": 0.0}, "threshold_shift_V": -0.696, "largest_force_left_eV_per_angstrom": 0.106, "dopants": {"Dy": {"effective_coordination_number": 4.63, "oxygen_bond_angstrom": 2.227, "share_of_its_oxygens_on_Si": 0.32, "share_of_its_oxygens_on_Hf": 0.5}, "Sc": {"effective_coordination_number": 4.79, "oxygen_bond_angstrom": 2.088, "share_of_its_oxygens_on_Si": 0.22, "share_of_its_oxygens_on_Hf": 0.56}}, "Si_O_Si_bridges": 45, "oxygens_on_one_Si": 6, "O_O_bonds": 0}, "structure_from_the_learned_potentials": {"cell_angstrom": [10.5, 10.5, 29.0], "elements": "O O O Si O Si Si Si O O O O O O Si O Si Si O O O O O O Si O Si O O Si Si Si O Si O O O Si Si O O O O O O O O Si O O O Si O Si O O O O O O Si O Si O Si O Si O Si O Si O O O O O O O Hf O O O O O O Hf Hf Hf O Hf O Hf O O Hf O O O O O O O O O O Hf O O Hf O O O O Hf O Hf Hf O O O O Hf O Hf O O Hf O O O Hf Hf O O Hf Hf Hf Hf O Hf Hf O O Hf Dy O O O Dy Dy Sc O O O Sc Dy O Dy O O O Dy O O", "tags": "10100011111111100111100011000101010111110011101110101110000000100111000011211211212212221111122212121121122211221111222221211221111121222221222111111111111111111111", "positions_angstrom": [[5.804, 7.863, 11.455], [4.009, 0.845, 5.668], [1.027, 1.651, 13.339], [4.506, 9.771, 5.783], [3.148, 3.468, 6.135], [2.521, 4.906, 6.732], [3.464, 5.039, 9.691], [8.273, 3.105, 8.829], [5.413, 10.488, 12.191], [9.881, 5.69, 11.009], [8.949, 2.436, 13.37], [10.099, 8.468, 12.898], [1.972, 5.065, 10.436], [7.723, 9.393, 12.056], [5.301, 1.602, 11.808], [4.399, 2.02, 8.028], [7.486, 9.611, 5.974], [5.346, 2.689, 9.134], [3.818, 2.12, 11.78], [3.406, 1.505, 14.189], [9.81, 0.396, 11.854], [7.993, 0.663, 5.833], [10.472, 0.589, 6.218], [8.596, 8.468, 5.56], [6.258, 9.404, 11.342], [7.167, 5.858, 10.405], [9.773, 7.464, 6.116], [3.448, 8.718, 5.072], [9.188, 4.302, 8.246], [2.084, 0.571, 14.068], [3.411, 1.947, 6.731], [8.374, 4.962, 11.107], [0.634, 7.739, 5.227], [9.937, 1.177, 13.295], [2.069, 1.305, 7.389], [1.856, 0.281, 15.653], [1.519, 6.994, 12.147], [9.303, 9.367, 11.752], [0.911, 6.307, 10.808], [8.43, 3.463, 10.416], [2.666, 6.396, 6.024], [0.243, 10.16, 8.613], [9.419, 8.748, 10.255], [4.408, 3.763, 9.879], [2.135, 3.787, 15.216], [9.349, 5.873, 6.043], [6.081, 9.739, 9.756], [1.215, 8.161, 13.252], [1.04, 7.49, 9.688], [8.902, 1.745, 8.111], [5.92, 1.739, 10.293], [9.834, 4.478, 6.757], [4.336, 6.152, 10.427], [7.543, 3.256, 13.449], [6.704, 3.258, 8.416], [1.863, 9.152, 6.912], [10.144, 7.732, 7.693], [6.03, 9.548, 5.202], [9.42, 3.087, 5.952], [0.948, 4.583, 6.906], [9.185, 1.55, 6.511], [3.348, 5.159, 8.089], [5.806, 6.777, 10.247], [7.209, 9.273, 7.537], [2.166, 7.961, 5.798], [6.349, 2.408, 12.764], [10.482, 8.572, 9.039], [7.902, 4.666, 12.647], [1.078, 0.036, 7.273], [4.611, 9.432, 7.381], [5.838, 8.989, 8.335], [5.655, 7.423, 8.724], [0.644, 9.677, 18.33], [3.99, 7.865, 16.402], [1.665, 4.3, 23.876], [5.804, 0.721, 20.193], [8.31, 7.84, 20.072], [4.104, 0.791, 23.926], [9.741, 0.785, 18.662], [8.405, 6.309, 18.129], [1.7, 2.553, 21.919], [7.034, 7.791, 15.553], [1.664, 0.8, 23.872], [6.917, 7.794, 23.876], [0.522, 0.821, 20.286], [5.542, 4.294, 22.402], [0.293, 4.296, 22.4], [8.21, 6.043, 23.5], [0.571, 4.285, 20.274], [7.212, 2.52, 19.788], [5.802, 9.426, 18.15], [1.893, 5.968, 19.801], [9.041, 4.51, 16.466], [4.107, 4.293, 23.927], [5.541, 0.792, 22.404], [9.354, 0.796, 23.928], [8.592, 9.575, 18.127], [1.702, 9.544, 21.918], [5.848, 5.991, 18.155], [9.357, 4.295, 23.926], [0.551, 7.82, 20.226], [3.045, 7.765, 19.964], [9.673, 2.548, 22.11], [4.563, 4.121, 16.472], [5.815, 2.554, 18.341], [8.208, 9.543, 23.502], [9.678, 9.548, 22.113], [4.425, 2.543, 22.113], [7.175, 9.497, 19.746], [3.212, 2.476, 18.165], [6.952, 6.045, 21.917], [9.676, 6.045, 22.107], [10.237, 8.03, 16.586], [4.508, 4.285, 18.509], [5.779, 7.751, 20.174], [9.768, 4.344, 18.21], [8.207, 2.545, 23.503], [4.426, 9.542, 22.11], [6.953, 9.539, 21.919], [6.916, 4.297, 23.873], [1.666, 7.794, 23.87], [4.482, 0.774, 18.594], [1.703, 6.042, 21.914], [9.789, 7.791, 18.548], [8.296, 2.115, 17.945], [4.427, 6.042, 22.11], [0.291, 0.798, 22.403], [0.384, 2.544, 18.309], [3.037, 0.826, 20.065], [5.833, 4.326, 20.23], [1.961, 9.569, 19.866], [1.839, 2.584, 19.798], [9.358, 7.793, 23.923], [8.318, 4.244, 19.67], [0.294, 7.794, 22.398], [5.545, 7.792, 22.403], [2.958, 6.042, 23.498], [2.956, 2.544, 23.501], [4.106, 7.792, 23.927], [7.167, 6.072, 19.775], [2.958, 9.541, 23.501], [6.95, 2.543, 21.92], [6.914, 0.793, 23.873], [4.434, 7.709, 18.482], [5.519, 9.446, 15.847], [9.785, 0.167, 14.503], [0.505, 6.001, 18.32], [3.841, 5.108, 13.571], [3.178, 5.693, 15.394], [8.743, 9.184, 15.572], [3.278, 2.457, 16.054], [7.231, 0.277, 15.74], [8.34, 0.757, 20.107], [1.645, 7.522, 14.664], [6.776, 2.03, 16.424], [2.726, 3.448, 13.019], [4.832, 1.0, 16.554], [1.808, 8.846, 16.485], [1.996, 9.64, 13.224], [3.261, 5.976, 18.179], [7.064, 3.539, 14.983], [7.277, 5.681, 16.23], [3.273, 9.567, 18.224], [3.073, 4.246, 19.993]]}, "structure_after_r2SCAN": {"cell_angstrom": [10.5, 10.5, 29.0], "elements": "O O O Si O Si Si Si O O O O O O Si O Si Si O O O O O O Si O Si O O Si Si Si O Si O O O Si Si O O O O O O O O Si O O O Si O Si O O O O O O Si O Si O Si O Si O Si O Si O O O O O O O Hf O O O O O O Hf Hf Hf O Hf O Hf O O Hf O O O O O O O O O O Hf O O Hf O O O O Hf O Hf Hf O O O O Hf O Hf O O Hf O O O Hf Hf O O Hf Hf Hf Hf O Hf Hf O O Hf Dy O O O Dy Dy Sc O O O Sc Dy O Dy O O O Dy O O", "tags": "10100011111111100111100011000101010111110011101110101110000000100111000011211211212212221111122212121121122211221111222221211221111121222221222111111111111111111111", "positions_angstrom": [[5.695, 7.86, 11.439], [4.009, 0.845, 5.668], [0.774, 1.553, 13.336], [4.506, 9.771, 5.783], [3.148, 3.468, 6.135], [2.521, 4.906, 6.732], [3.417, 5.035, 9.691], [8.264, 3.104, 8.822], [5.239, 10.474, 12.143], [9.793, 5.644, 11.03], [8.723, 2.376, 13.424], [9.968, 8.415, 12.724], [1.897, 5.053, 10.376], [7.581, 9.375, 12.062], [5.134, 1.586, 11.76], [4.399, 2.02, 8.028], [7.486, 9.611, 5.974], [5.333, 2.703, 9.13], [3.653, 2.111, 11.682], [3.162, 1.454, 14.093], [9.606, 0.407, 11.798], [7.993, 0.663, 5.833], [10.472, 0.589, 6.218], [8.596, 8.468, 5.56], [6.129, 9.404, 11.331], [7.098, 5.845, 10.411], [9.773, 7.464, 6.116], [3.448, 8.718, 5.072], [9.188, 4.302, 8.246], [1.867, 0.487, 14.004], [3.411, 1.947, 6.731], [8.278, 4.927, 11.124], [0.634, 7.739, 5.227], [9.685, 1.1, 13.29], [2.069, 1.305, 7.389], [1.636, 0.188, 15.581], [1.438, 6.906, 12.149], [9.141, 9.368, 11.672], [0.818, 6.267, 10.801], [8.383, 3.444, 10.413], [2.666, 6.396, 6.024], [0.243, 10.16, 8.613], [9.242, 8.792, 10.155], [4.402, 3.788, 9.873], [1.801, 3.702, 15.098], [9.349, 5.873, 6.043], [6.033, 9.75, 9.746], [1.032, 8.097, 13.186], [0.92, 7.516, 9.753], [8.902, 1.745, 8.111], [5.847, 1.731, 10.289], [9.834, 4.478, 6.757], [4.26, 6.173, 10.413], [7.33, 3.219, 13.454], [6.696, 3.252, 8.406], [1.863, 9.152, 6.912], [10.144, 7.732, 7.693], [6.03, 9.548, 5.202], [9.42, 3.087, 5.952], [0.948, 4.583, 6.906], [9.185, 1.55, 6.511], [3.348, 5.159, 8.089], [5.744, 6.771, 10.241], [7.209, 9.273, 7.537], [2.166, 7.961, 5.798], [6.15, 2.387, 12.739], [10.402, 8.59, 9.04], [7.757, 4.609, 12.645], [1.078, 0.036, 7.273], [4.611, 9.432, 7.381], [5.838, 8.989, 8.335], [5.655, 7.423, 8.724], [0.209, 9.602, 18.246], [3.585, 7.76, 16.355], [1.194, 4.187, 23.797], [5.346, 0.612, 20.117], [7.854, 7.741, 20.0], [3.633, 0.678, 23.847], [9.287, 0.681, 18.596], [7.963, 6.206, 18.068], [1.229, 2.44, 21.84], [6.636, 7.702, 15.511], [1.193, 0.687, 23.794], [6.446, 7.681, 23.798], [0.058, 0.713, 20.212], [5.071, 4.181, 22.324], [-0.178, 4.184, 22.322], [7.739, 5.93, 23.422], [0.108, 4.172, 20.188], [6.762, 2.42, 19.723], [5.365, 9.318, 18.08], [1.44, 5.856, 19.724], [8.671, 4.463, 16.395], [3.636, 4.18, 23.848], [5.07, 0.679, 22.325], [8.884, 0.683, 23.85], [8.147, 9.474, 18.051], [1.231, 9.432, 21.84], [5.414, 5.884, 18.084], [8.886, 4.182, 23.847], [0.086, 7.721, 20.144], [2.578, 7.652, 19.887], [9.202, 2.435, 22.032], [4.193, 4.025, 16.402], [5.373, 2.454, 18.282], [7.737, 9.43, 23.423], [9.207, 9.435, 22.034], [3.954, 2.43, 22.034], [6.73, 9.393, 19.674], [2.774, 2.375, 18.077], [6.481, 5.932, 21.838], [9.205, 5.932, 22.028], [9.831, 7.952, 16.52], [4.068, 4.18, 18.452], [5.318, 7.647, 20.102], [9.329, 4.23, 18.144], [7.736, 2.432, 23.424], [3.956, 9.429, 22.032], [6.482, 9.426, 21.841], [6.445, 4.184, 23.794], [1.195, 7.681, 23.791], [4.036, 0.672, 18.529], [1.232, 5.929, 21.835], [9.343, 7.678, 18.462], [7.858, 2.035, 17.882], [3.956, 5.93, 22.031], [-0.18, 0.685, 22.324], [-0.055, 2.424, 18.223], [2.58, 0.73, 19.986], [5.366, 4.226, 20.158], [1.503, 9.466, 19.795], [1.384, 2.471, 19.715], [8.887, 7.68, 23.844], [7.852, 4.146, 19.594], [-0.178, 7.681, 22.319], [5.074, 7.679, 22.324], [2.486, 5.929, 23.42], [2.486, 2.431, 23.423], [3.636, 7.679, 23.848], [6.719, 5.971, 19.707], [2.487, 9.428, 23.422], [6.479, 2.43, 21.842], [6.442, 0.68, 23.794], [3.988, 7.591, 18.426], [5.11, 9.339, 15.817], [9.491, 0.022, 14.435], [0.064, 5.897, 18.247], [3.56, 5.019, 13.508], [2.824, 5.606, 15.311], [8.329, 9.098, 15.513], [2.926, 2.374, 15.978], [6.844, 0.194, 15.684], [7.886, 0.653, 20.039], [1.33, 7.463, 14.627], [6.366, 1.942, 16.364], [2.468, 3.362, 12.93], [4.446, 0.901, 16.498], [1.411, 8.765, 16.439], [1.83, 9.564, 13.153], [2.824, 5.859, 18.112], [6.748, 3.493, 14.949], [6.854, 5.594, 16.179], [2.844, 9.455, 18.176], [2.614, 4.127, 19.92]]}, "notes_on_the_results": {"known_limit": "Where our DFT code holds a lanthanide's 4f shell in the core, it uses pslibrary's PAW files with an added f projector. That projector was set by agreement with VASP, so a repeat in VASP isn't wholly independent. "}, "run_times": ["melt and quench of 2 cells with the learned potential PET-MAD, 64 runs (164 atoms): 2,870 to 5,125 s each on 4 vCPUs (AMD EPYC).", "r²SCAN relaxation in our DFT code, 128 runs (164 atoms): 122 to 1,159 s each on 16 vCPUs (AMD EPYC, Intel Xeon).", "HSE06 single point in our DFT code, 4 runs (164 atoms): 461 to 818 s each on 16 vCPUs (AMD EPYC, Intel Xeon)."]}